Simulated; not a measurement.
{"formula": "Sc4Mg3Ag", "space_group": "P4/mmm", "property": "magnetic ground state among collinear orders", "method": {"name": "r²SCAN", "program": "dft", "known_error": "On metals with no moment on V to Ni or in an f shell in our tests, it told rightly whether a magnet has a net moment or is an antiferromagnet in 4 of 7, gave moments to 7 of 18 that have no magnetic order, and made weak magnets' moments several times too large. Its competing phases and elements may have used one too. Put on one zero, their energies agreed within 0.13 meV per atom in nine of ten, but about one magnetic run in fifty ended in another state."}, "notes": ["The moments are spins alone, and a site's is that within a sphere whose radius is about 0.4 of its atom's shortest bond.", "A label such as Sc1 counts that element's sites, in the structure's order."], "caution": "Some of these results are doubtful; see the notes after them.", "values": {"magnetic_order": "antiferromagnetic", "kind_of_order_is_decided_in_this_method": false, "net_moment_μB_per_formula_unit": 0.0, "site_moments_μB": {"Sc1": [0.18, -0.18]}, "list_of_orders": [{"order": "the ground state's order (spins opposed in all of the Sc1–Sc1 pairs at 3.73 Å and all at 10.60 Å)", "energy_meV_per_magnetic_atom": -3.2}, {"order": "spins opposed in all of the Sc1–Sc1 pairs at 3.73 Å and none at 10.60 Å", "energy_meV_per_magnetic_atom": -3.0}, {"order": "spins opposed in none of the Sc1–Sc1 pairs at 3.73 Å and all at 10.60 Å", "energy_meV_per_magnetic_atom": -0.4}, {"order": "parallel spins", "energy_meV_per_magnetic_atom": 0}]}, "structure": {"cell": {"a": 3.531, "c": 14.33}, "sites": [["Sc", "2g", 0, 0, 0.1301], ["Sc", "2g", 0, 0, 0.3866], ["Mg", "1c", 0.5, 0.5, 0], ["Mg", "2h", 0.5, 0.5, 0.2562], ["Ag", "1d", 0.5, 0.5, 0.5]], "relaxed_in": "r²SCAN", "starting_structure": "a calculated one from the Alexandria database"}, "ground_state": {"method": "r²SCAN", "program": "dft", "energy_above_hull_meV_per_atom": 5}, "notes_on_the_results": {"notes": ["By their coarse meshes of k-points, the list's energies can be several meV off.", "The magnetic order is undecided, since the lowest states are too close to rank with confidence. One of them has a net moment of 0.5 μB per formula unit, and the values are for another. Spins are parallel out to 3.53 Å, and opposed in all of the Sc1–Sc1 pairs at 3.73 Å and in none at 4.99 Å. The spins form alternating (001) layers, 3.7 to 10.6 Å apart. DFT often gives a metal weak moments that the real one lacks, so this one's may not be real.", "This is the lowest state found from 13 collinear starts. The list's distances and energies, per magnetic atom, are from rougher runs with fewer k-points, on the structure relaxed from parallel spins. With the full k-points, and relaxed only where that promised a gain, this state lies 3.2 meV per magnetic atom below parallel spins. Relaxing this order promised next to no gain, so its structure is the one to which the parallel start relaxed. The list leaves out the state without moments, which lies at +5.3. The atoms that count as magnetic here are half of the Sc."]}}